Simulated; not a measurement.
{"formula": "InSbO4", "space_group": "P2_1/c", "property": "band gap", "method": {"name": "HSE06, without phonons or spin–orbit coupling, but for the values that name the coupling", "program": "dft", "known_error": "In our tests on 31 oxides and halides of Zn, Cd, Ga, In, Ge, Sn or Sb, HSE06's gap was nearly always narrower than the measured one, by 0.55 eV on average."}, "notes": ["The change that spin–orbit coupling makes to the gap is from HSE06 made self-consistent with it.", "The remaining notes are on the crystal's structure and ground state.", "The crystal lies 12 meV per atom above another structure of this formula, one from Alexandria in space group P2_1/c too but with its atoms arranged differently."], "structure": {"cell": {"a": 7.516, "b": 5.245, "c": 7.434, "beta": 100.9}, "sites": [["In", "4e", 0.1587, 0.2427, 0.3575], ["Sb", "4e", 0.3311, 0.7478, 0.1854], ["O", "4e", 0.1001, 0.5698, 0.1861], ["O", "4e", 0.193, 0.0547, 0.1032], ["O", "4e", 0.3221, 0.6039, 0.9364], ["O", "4e", 0.4335, 0.0776, 0.8061]], "relaxed_in": "r²SCAN", "starting_structure": "a calculated one from the Materials Project"}, "values": {"band_gap_eV": 2.94, "gap_type": "direct", "valence_top_at": "Γ", "conduction_bottom_at": "Γ", "least_direct_gap_eV": 2.94, "band_gap_with_spin_orbit_eV": 2.94, "least_direct_gap_with_spin_orbit_eV": 2.94}, "ground_state": {"method": "r²SCAN", "program": "dft", "energy_above_hull_meV_per_atom": 12, "band_gap_eV": 1.91, "band_gap_with_spin_orbit_eV": 1.91, "magnetic_order": "none"}, "run_times": {"this_property": ["HSE06 single point with band energies (24 atoms, 45 k-points, bands at 7 k-points): 36 s on 16 vCPUs (AMD EPYC).", "HSE06 single point (24 atoms, 18 k-points): 18 s on 16 vCPUs (AMD EPYC).", "HSE06+SOC single point (24 atoms, 18 k-points): 1.7 min on 16 vCPUs (AMD EPYC).", "Together these used 41 vCPU-minutes."]}}